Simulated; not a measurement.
{"formula": "La2Fe2Si2N", "space_group": "C2/m", "property": "magnetic ground state among collinear orders", "method": {"name": "r²SCAN", "program": "dft", "known_error": "On metals of V to Ni other than oxides and halides in our tests, it told rightly whether a magnet has a net moment or is an antiferromagnet in 82 of 96, made strong magnets' net moments 14% too large on average, and gave moments to 13 of 22 that have no magnetic order. Its competing phases and elements may have used any of our builds. Put on one zero, their energies agreed within 0.13 meV per atom in nine of ten, but about one magnetic run in fifty ended in another state."}, "notes": ["The moments are spins alone, and a site's is that within a sphere whose radius is about 0.4 of its atom's shortest bond.", "Plain r²SCAN's moments in the antiferromagnetic metals that we tested were about right where the measured ones are large, but 1 to 2 μB too high where those are about 2 μB or less. Plain r²SCAN also gives moments, small or large, to many metals that have no magnetic order."], "caution": "Some of these results are doubtful; see the notes after them.", "values": {"magnetic_order": "antiferromagnetic", "kind_of_order_is_decided_in_this_method": true, "net_moment_μB_per_formula_unit": 0.0, "site_moments_μB": {"Fe": [2.03, -2.03]}, "list_of_orders": [{"order": "the ground state's order (spins opposed in half of the Fe–Fe pairs at 3.02 Å, all at 3.65 Å and half at 5.62 Å)", "energy_meV_per_magnetic_atom": -256}, {"order": "spins opposed in all of the Fe–Fe pairs at 3.02 Å, all at 3.65 Å and all at 5.62 Å", "energy_meV_per_magnetic_atom": -191}, {"order": "spins opposed in none of the Fe–Fe pairs at 3.02 Å, all at 3.65 Å and none at 5.62 Å", "energy_meV_per_magnetic_atom": -157}, {"order": "spins opposed in none of the Fe–Fe pairs at 3.02 Å, all at 3.65 Å and all at 5.62 Å", "energy_meV_per_magnetic_atom": -154}, {"order": "parallel spins", "energy_meV_per_magnetic_atom": 0}]}, "structure": {"cell": {"a": 11.2, "b": 3.996, "c": 7.112, "beta": 126.93}, "sites": [["La", "4i", 0.4461, 0, 0.7051], ["Fe", "4i", 0.1885, 0, 0.0807], ["Si", "4i", 0.1819, 0, 0.7401], ["N", "2a", 0, 0, 0]], "relaxed_in": "r²SCAN", "starting_structure": "a calculated one, made by putting other elements into a structure from the Materials Project or the Crystallography Open Database and relaxing it with the learned potential PET-OMat"}, "ground_state": {"method": "r²SCAN", "program": "dft", "energy_above_hull_meV_per_atom": 73}, "notes_on_the_results": {"notes": ["By their coarse meshes of k-points, the list's energies can be several meV off.", "Spins are opposed in half of the Fe–Fe pairs at 3.02 Å and in all at 3.65 Å. The spins form (111) layers 1.3 to 1.5 Å apart, two up and two down. The pairs that N bridges at over 140° are Fe–N–Fe at 3.65 Å (180°), all opposed.", "This is the lowest state found from 28 collinear starts. The list's distances and energies, per Fe, are from rougher runs with fewer k-points, on one structure close to the final one. With the two compared states relaxed and with the full k-points, this state lies 199 meV per Fe below parallel spins. The list leaves out further states, from −67 up.", "In its magnetic order, a distortion strains the crystal by up to 0.3% and shifts atoms by up to 0.03 Å, which is averaged out in the structure that is given."]}}